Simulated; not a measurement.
{"formula": "Cs3K2HgF9", "space_group": "P-3m1", "property": "magnetic ground state among collinear orders", "method": {"name": "r²SCAN", "program": "dft", "known_error": "On insulators without a U in our tests, it told rightly whether a magnet has a net moment or is an antiferromagnet in 124 of 135, missed measured ordered moments by 0.4 μB on average, and gave an order to 9 of 22 that really have none. Its competing phases and elements may have used any of our builds. Put on one zero, their energies agreed within 0.13 meV per atom in nine of ten, but about one magnetic run in fifty ended in another state."}, "notes": ["The moments are spins alone, and a site's is that within a sphere whose radius is about 0.4 of its atom's shortest bond.", "A label such as F1 counts that element's sites, in the structure's order.", "The values with spin–orbit coupling rest on a further run, with no atom moved and the spins started along c. All the others leave it out."], "caution": "Some of these results are doubtful; see the notes after them.", "values": {"magnetic_order": "ferromagnetic", "kind_of_order_is_decided_in_this_method": true, "net_moment_μB_per_formula_unit": 2.0, "magnetisation_T": 0.072, "site_moments_μB": {"Hg": 0.55, "F1": 0.05, "F2": 0.22}, "with_spin_orbit": {"sizes_of_spin_moments_μB": {"Hg": 0.55, "F": {"from": 0.04, "to": 0.21}}, "net_spin_moment_μB_per_formula_unit": 1.96}, "without_it_on_the_same_k_points": {"sizes_of_spin_moments_μB": {"Hg": 0.55, "F": {"from": 0.05, "to": 0.22}}, "net_spin_moment_μB_per_formula_unit": 2.0}, "list_of_orders": [{"order": "parallel spins", "energy_meV_per_magnetic_atom": 0}, {"order": "spins opposed in 2/3 of the Hg–Hg pairs at 6.74 Å and all at 8.21 Å", "energy_meV_per_magnetic_atom": 1.8}, {"order": "spins opposed in 2/3 of the Hg–Hg pairs at 6.74 Å and none at 8.21 Å", "energy_meV_per_magnetic_atom": 3.1}, {"order": "spins opposed in none of the Hg–Hg pairs at 6.74 Å and all at 8.21 Å", "energy_meV_per_magnetic_atom": 3.9}]}, "structure": {"cell": {"a": 6.743, "c": 8.212}, "sites": [["Cs", "1a", 0, 0, 0], ["Cs", "2d", "1/3", "2/3", 0.2692], ["K", "2d", "1/3", "2/3", 0.8133], ["Hg", "1b", 0, 0, 0.5], ["F", "3e", 0.5, 0, 0], ["F", "6i", 0.1449, 0.8551, 0.6485]], "relaxed_in": "r²SCAN", "starting_structure": "a calculated one from the Alexandria database"}, "ground_state": {"method": "r²SCAN", "program": "dft", "energy_above_hull_meV_per_atom": 18}, "notes_on_the_results": {"notes": ["By their coarse meshes of k-points, the list's energies can be several meV off.", "This is the lowest state found from five collinear starts. The list's distances and energies, per Hg, are from rougher runs with fewer k-points, on the structure relaxed from parallel spins. With the full k-points, and relaxed only where that promised a gain, the best other state lies 1.8 meV per Hg higher. The list leaves out the state without moments, which lies at +534.", "In r²SCAN, a gap as narrow as this crystal's is often half the real one, or less."]}}